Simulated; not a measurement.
{"material": "amorphous SiO₂/largely crystalline HfO₂ with an oxide layer of 50% Ge and 50% Nb", "family": "dipole layers between amorphous silica and largely crystalline hafnia", "design": {"dopant": "Nb", "codopant": "Ge", "share": 50}, "added_cations_1e14_per_cm2": {"Ge": 3.63, "Nb": 3.63}, "method": "Learned potentials made this structure. NEP89 quenched the two films, and PET-MAD relaxed them, and then, with every mass set to 25 u, melted the middle of the stack at 5000 K, held it at 3200 K for 4.5 ps, cooled it to 1400 K in 9 ps and then to 100 K, and relaxed it. r²SCAN at 500 eV (PAW, Γ point, dipole correction) then relaxed it for up to 12 steps, towards 0.12 eV/Å. Atoms tagged 0 stayed where the potentials put them, and those tagged 2 moved as one body. The undoped stacks' and crystalline oxides' values were calculated beforehand in the DFT code, with the same PAW files. A threshold shift is the vacuum step of a blank, which is the same stack with a layer of HfO₂, less this stack's.", "check_against_measurements": "This method missed its check: for six elements, differences between mean shifts were 0.32 V off, where 0.25 was allowed and predicting no change gives 0.44. That supports a large change's direction, and not its size. The other quantities are unchecked. No measured shift was compared for Ge. No measured shift was compared for Nb.", "limits": "There is no silicon channel, gate metal or fixed charge, and the layer was put at the interface by hand. The potentials have no explicit long-range electrostatics. PET-MAD's energies favour large dipoles more than r²SCAN's do, so it probably exaggerates differences between layers. The slab's free faces can set its gap. The melt's height is fixed by an assumed volume for each oxide, which the added thickness mostly repeats.", "note": "This is one small glass. Its step scatters from glass to glass by 0.6 to 1.2 V, depending on the layer, so only the mean of many is a prediction. A state's shares are as the DFT code divides it among the atoms, and another division would give other shares.", "zero_of_the_shifts": "The blank only adds HfO₂ to HfO₂, which should shift nothing, yet its vacuum step lies 0.26 ± 0.05 V from that of the stack with no layer, for an unknown cause. So the zero of these shifts is unsure by about that much, and those from the blank were mostly more negative than the measured ones. This layer's mean shift is negative from the blank and positive from the stack with no layer, so the calculation doesn't show which way it moves a threshold.", "threshold_shift_of_all_cells_V": {"mean": -0.135, "standard_error": 0.064, "cells": 125, "mean_from_the_stack_with_no_layer": 0.124}, "r2SCAN": {"vacuum_step_hafnia_less_silica_eV": -1.338, "slab_gap_eV": 3.433, "highest_filled_state_shares": {"O": 0.95, "Si": 0.0, "Hf": 0.05, "Ge": 0.0, "Nb": 0.0}, "lowest_empty_state_shares": {"O": 0.33, "Si": 0.01, "Hf": 0.01, "Ge": 0.0, "Nb": 0.65}, "threshold_shift_V": -0.568, "largest_force_left_eV_per_angstrom": 0.068, "dopants": {"Ge": {"effective_coordination_number": 4.4, "oxygen_bond_angstrom": 1.785, "share_of_its_oxygens_on_Si": 0.27, "share_of_its_oxygens_on_Hf": 0.53}, "Nb": {"effective_coordination_number": 4.83, "oxygen_bond_angstrom": 1.921, "share_of_its_oxygens_on_Si": 0.44, "share_of_its_oxygens_on_Hf": 0.33}}, "Si_O_Si_bridges": 41, "oxygens_on_one_Si": 14, "O_O_bonds": 0}, "structure_from_the_learned_potentials": {"cell_angstrom": [10.5, 10.5, 29.0], "elements": "O O O O O Si O Si O O O O Si O Si O Si O Si O O O O Si O Si Si Si O Si O O O Si O Si Si O Si Si O O Si O O Si O Si O O O O O O O Si Si O O O O Si O O O O O O Si O O Si O Hf O O O O Hf Hf O O Hf O O Hf O O Hf O Hf O O O O O Hf O Hf O O O O O O O Hf O O O Hf Hf Hf O O Hf O Hf Hf O O O Hf Hf Hf O O O O O O Hf Hf Hf O O Hf O O O O O O Hf Ge O O O Nb Ge O Ge O O O O O Nb O O Nb O O O Nb Ge O O O O", "tags": "00010111010101100110000000010110111000000010110111001100010111111011110112222121121122112121222212112222122121122112121222111122211211121111121211111111111111111111111111", "positions_angstrom": [[1.98, 3.914, 7.826], [7.871, 2.614, 7.944], [5.545, 5.747, 6.448], [5.369, 8.223, 10.384], [4.013, 0.08, 5.868], [1.814, 1.863, 12.048], [5.632, 5.548, 10.21], [0.714, 5.92, 11.268], [9.98, 6.447, 5.067], [5.332, 7.316, 15.302], [4.756, 4.007, 8.216], [7.03, 0.039, 12.003], [0.583, 4.335, 8.556], [7.174, 9.891, 9.43], [2.172, 8.381, 11.838], [0.914, 9.46, 8.806], [7.845, 2.907, 6.329], [0.418, 2.603, 12.492], [2.051, 10.462, 9.507], [8.814, 4.104, 5.808], [8.344, 1.584, 5.494], [6.611, 7.559, 8.126], [1.002, 4.284, 5.413], [5.262, 9.753, 6.484], [1.362, 9.98, 6.292], [8.335, 0.04, 6.016], [10.143, 5.045, 5.907], [7.124, 3.37, 13.588], [5.351, 8.254, 5.861], [4.69, 2.715, 11.954], [9.187, 9.67, 11.076], [2.798, 0.661, 8.12], [0.466, 5.134, 12.669], [7.927, 0.096, 10.66], [3.078, 2.946, 12.008], [9.176, 7.733, 5.705], [5.084, 4.227, 6.646], [10.095, 8.07, 7.002], [2.203, 3.553, 6.238], [0.196, 9.522, 7.357], [6.27, 3.27, 6.078], [4.989, 9.603, 8.071], [6.237, 0.601, 13.288], [9.394, 0.018, 7.271], [8.527, 1.548, 10.289], [5.825, 4.073, 9.587], [2.123, 1.965, 5.933], [2.234, 8.398, 16.401], [5.806, 3.666, 12.69], [4.873, 1.251, 12.668], [6.756, 10.362, 6.356], [8.835, 9.25, 5.087], [0.67, 8.689, 12.419], [3.14, 8.249, 13.126], [10.26, 2.956, 8.729], [2.582, 0.539, 6.521], [6.294, 7.138, 6.578], [2.664, 9.394, 10.626], [7.734, 7.048, 5.897], [2.57, 6.987, 15.713], [7.518, 3.939, 9.814], [10.188, 3.837, 13.274], [2.034, 6.845, 11.258], [3.45, 9.352, 15.763], [1.654, 1.2, 10.536], [10.331, 5.324, 7.509], [5.169, 2.82, 10.41], [0.815, 4.938, 10.01], [8.648, 2.817, 9.293], [4.179, 2.26, 15.401], [3.7, 4.014, 5.83], [6.029, 8.801, 9.033], [1.862, 5.013, 19.979], [1.88, 7.429, 22.406], [5.378, 0.746, 23.933], [0.13, 1.059, 22.107], [5.377, 3.553, 23.871], [0.196, 2.603, 18.188], [8.881, 2.179, 22.401], [3.101, 0.709, 14.97], [3.289, 0.169, 19.219], [1.878, 0.746, 23.928], [3.53, 3.958, 19.81], [5.424, 4.901, 20.062], [5.381, 8.806, 23.88], [5.381, 7.43, 22.41], [5.774, 10.023, 14.393], [5.419, 0.218, 17.014], [3.631, 10.094, 23.505], [1.898, 7.923, 20.326], [0.132, 10.096, 23.503], [9.036, 8.647, 14.187], [3.629, 1.06, 22.113], [8.88, 5.993, 23.931], [5.375, 5.992, 23.933], [7.134, 8.838, 21.928], [1.872, 1.32, 18.37], [0.13, 6.312, 22.111], [8.976, 1.257, 18.411], [5.269, 7.482, 20.241], [1.878, 5.992, 23.926], [3.629, 6.313, 22.111], [1.876, 3.553, 23.866], [7.129, 6.314, 22.118], [7.524, 7.45, 11.945], [3.623, 3.582, 21.916], [0.127, 4.842, 23.496], [5.586, 9.952, 19.817], [0.129, 8.833, 21.925], [8.923, 2.466, 20.202], [0.222, 3.969, 19.817], [3.626, 4.843, 23.497], [5.378, 2.178, 22.404], [8.469, 5.884, 16.488], [2.142, 8.549, 18.014], [7.131, 10.096, 23.509], [5.336, 2.436, 20.32], [1.878, 2.178, 22.397], [7.179, 8.662, 19.855], [1.883, 8.804, 23.875], [8.878, 3.554, 23.87], [0.125, 3.584, 21.912], [3.606, 3.92, 16.309], [5.461, 6.229, 18.536], [0.19, 8.713, 19.62], [7.055, 1.963, 18.506], [7.128, 3.587, 21.918], [7.13, 1.064, 22.12], [8.881, 8.805, 23.883], [8.751, 4.981, 19.535], [0.032, 5.157, 17.871], [7.128, 4.843, 23.502], [5.175, 1.087, 18.789], [3.663, 8.748, 19.572], [9.274, 0.185, 16.589], [8.884, 0.747, 23.93], [7.082, 3.608, 19.781], [1.853, 2.489, 20.2], [4.824, 8.112, 17.84], [7.34, 7.022, 18.588], [0.348, 0.13, 19.079], [3.638, 8.836, 21.923], [9.03, 7.732, 20.347], [8.881, 7.432, 22.411], [5.971, 6.862, 11.325], [3.675, 2.563, 18.223], [9.877, 6.821, 11.144], [6.5, 4.486, 17.79], [3.932, 6.788, 14.231], [0.031, 3.825, 16.637], [10.259, 3.924, 14.879], [7.619, 4.362, 16.441], [8.563, 3.806, 12.946], [2.128, 0.832, 13.255], [7.417, 8.742, 16.478], [0.76, 8.855, 15.829], [3.854, 5.158, 17.974], [5.638, 9.084, 16.157], [3.765, 4.98, 14.634], [8.356, 10.071, 19.221], [9.292, 8.24, 12.258], [7.166, 1.776, 13.923], [1.867, 0.92, 16.449], [9.811, 7.838, 17.859], [9.381, 8.962, 16.042], [8.978, 6.239, 18.184], [1.753, 3.644, 16.456], [5.02, 6.452, 12.693], [6.79, 4.189, 14.958], [8.803, 3.116, 16.85]]}, "structure_after_r2SCAN": {"cell_angstrom": [10.5, 10.5, 29.0], "elements": "O O O O O Si O Si O O O O Si O Si O Si O Si O O O O Si O Si Si Si O Si O O O Si O Si Si O Si Si O O Si O O Si O Si O O O O O O O Si Si O O O O Si O O O O O O Si O O Si O Hf O O O O Hf Hf O O Hf O O Hf O O Hf O Hf O O O O O Hf O Hf O O O O O O O Hf O O O Hf Hf Hf O O Hf O Hf Hf O O O Hf Hf Hf O O O O O O Hf Hf Hf O O Hf O O O O O O Hf Ge O O O Nb Ge O Ge O O O O O Nb O O Nb O O O Nb Ge O O O O", "tags": "00010111010101100110000000010110111000000010110111001100010111111011110112222121121122112121222212112222122121122112121222111122211211121111121211111111111111111111111111", "positions_angstrom": [[1.98, 3.914, 7.826], [7.871, 2.614, 7.944], [5.545, 5.747, 6.448], [5.474, 8.29, 10.376], [4.013, 0.08, 5.868], [1.893, 1.934, 11.92], [5.622, 5.58, 10.174], [0.844, 6.03, 11.108], [9.98, 6.447, 5.067], [5.567, 7.286, 15.294], [4.756, 4.007, 8.216], [7.118, -0.088, 11.833], [0.583, 4.335, 8.556], [7.258, 9.929, 9.274], [2.352, 8.396, 11.697], [0.914, 9.46, 8.806], [7.845, 2.907, 6.329], [0.535, 2.752, 12.308], [2.072, 10.462, 9.463], [8.814, 4.104, 5.808], [8.344, 1.584, 5.494], [6.611, 7.559, 8.126], [1.002, 4.284, 5.413], [5.262, 9.753, 6.484], [1.362, 9.98, 6.292], [8.335, 0.04, 6.016], [10.143, 5.045, 5.907], [7.229, 3.378, 13.375], [5.351, 8.254, 5.861], [4.773, 2.74, 11.809], [9.359, 9.797, 10.846], [2.798, 0.661, 8.12], [0.422, 5.343, 12.518], [8.012, 0.126, 10.506], [3.174, 2.992, 11.833], [9.176, 7.733, 5.705], [5.084, 4.227, 6.646], [10.095, 8.07, 7.002], [2.203, 3.553, 6.238], [0.196, 9.522, 7.357], [6.27, 3.27, 6.078], [4.989, 9.603, 8.071], [6.344, 0.598, 13.05], [9.394, 0.018, 7.271], [8.469, 1.651, 10.293], [5.88, 4.126, 9.523], [2.123, 1.965, 5.933], [2.425, 8.491, 16.125], [5.866, 3.696, 12.561], [4.963, 1.245, 12.456], [6.756, 10.362, 6.356], [8.835, 9.25, 5.087], [0.852, 8.729, 12.255], [3.349, 8.316, 12.96], [10.26, 2.956, 8.729], [2.582, 0.539, 6.521], [6.294, 7.138, 6.578], [2.811, 9.417, 10.497], [7.734, 7.048, 5.897], [2.731, 7.019, 15.551], [7.581, 4.082, 9.73], [10.252, 3.962, 13.05], [2.233, 6.848, 11.148], [3.696, 9.322, 15.462], [1.668, 1.198, 10.468], [10.331, 5.324, 7.509], [5.323, 2.802, 10.296], [0.926, 4.904, 9.988], [8.653, 2.886, 9.273], [4.471, 2.355, 15.0], [3.7, 4.014, 5.83], [6.078, 8.841, 8.995], [2.236, 5.159, 19.592], [2.263, 7.621, 22.04], [5.761, 0.938, 23.567], [0.513, 1.252, 21.741], [5.76, 3.745, 23.505], [0.605, 2.751, 17.826], [9.264, 2.371, 22.035], [3.497, 0.714, 14.626], [3.638, 0.329, 18.97], [2.261, 0.939, 23.562], [3.9, 4.091, 19.437], [5.768, 5.081, 19.72], [5.764, 8.998, 23.513], [5.764, 7.622, 22.044], [5.8, 10.057, 14.144], [5.576, 0.343, 16.665], [4.014, 10.287, 23.139], [2.264, 8.057, 19.989], [0.515, 10.289, 23.137], [9.206, 8.787, 13.896], [4.012, 1.253, 21.747], [9.263, 6.186, 23.565], [5.758, 6.185, 23.567], [7.517, 9.03, 21.562], [2.232, 1.411, 18.045], [0.513, 6.505, 21.745], [9.331, 1.416, 18.052], [5.643, 7.649, 19.9], [2.261, 6.185, 23.56], [4.012, 6.506, 21.745], [2.259, 3.746, 23.5], [7.512, 6.506, 21.752], [7.768, 7.463, 11.657], [4.006, 3.775, 21.55], [0.51, 5.034, 23.129], [5.957, 10.113, 19.476], [0.512, 9.026, 21.559], [9.299, 2.636, 19.832], [0.59, 4.133, 19.456], [4.009, 5.035, 23.131], [5.762, 2.371, 22.038], [8.762, 5.995, 16.13], [2.335, 8.77, 17.722], [7.514, 10.288, 23.143], [5.672, 2.619, 19.952], [2.262, 2.37, 22.031], [7.546, 8.806, 19.486], [2.266, 8.996, 23.508], [9.262, 3.747, 23.504], [0.508, 3.776, 21.546], [3.897, 3.976, 15.948], [5.776, 6.368, 18.18], [0.575, 8.86, 19.217], [7.386, 2.08, 18.182], [7.511, 3.78, 21.552], [7.513, 1.256, 21.753], [9.264, 8.998, 23.517], [9.107, 5.148, 19.192], [0.368, 5.318, 17.513], [7.511, 5.036, 23.136], [5.53, 1.229, 18.449], [4.018, 8.926, 19.313], [9.589, 0.389, 16.205], [9.268, 0.939, 23.564], [7.442, 3.769, 19.417], [2.225, 2.646, 19.847], [5.08, 8.288, 17.6], [7.658, 7.155, 18.228], [0.658, 0.298, 18.761], [4.021, 9.029, 21.557], [9.407, 7.9, 19.968], [9.264, 7.625, 22.045], [6.157, 6.902, 11.204], [4.007, 2.685, 17.843], [10.117, 7.012, 10.766], [6.857, 4.627, 17.511], [4.146, 6.906, 14.12], [0.349, 3.952, 16.336], [10.312, 4.027, 14.648], [7.947, 4.46, 16.147], [8.636, 3.862, 12.708], [2.235, 0.914, 13.12], [7.675, 8.917, 16.208], [1.0, 8.971, 15.473], [4.216, 5.248, 17.592], [5.869, 9.145, 15.941], [3.941, 5.093, 14.294], [8.669, 10.209, 18.783], [9.481, 8.335, 11.979], [7.299, 1.772, 13.634], [2.318, 0.981, 16.15], [10.104, 7.99, 17.472], [9.636, 9.147, 15.706], [9.298, 6.39, 17.815], [2.034, 3.764, 15.97], [5.381, 6.615, 12.69], [6.966, 4.149, 14.785], [9.117, 3.252, 16.672]]}, "run_times": ["melt and quench of 2 cells with the learned potential PET-MAD, 64 runs (170 atoms): 2,487 to 5,472 s each on 4 vCPUs (AMD EPYC, Intel Xeon).", "r²SCAN relaxation, 128 runs (170 atoms): 121 to 1,749 s each on 16 vCPUs (AMD EPYC, Intel Xeon).", "HSE06 single point, 4 runs (170 atoms): 461 to 986 s each on 16 vCPUs (AMD EPYC, Intel Xeon)."]}